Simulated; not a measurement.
{"film": "amorphous AlN", "gas": "O₂", "method": "Plane-wave PAW DFT in VASP 6.6.1, at Γ, in fixed periodic cells with one neutral molecule or atom of the gas. The learned potential PET-MAD-S 1.6, with D3, proposed the sites and paths, and chose the optimiser's steps. It knows no spin, so it was shown N₂ in place of O₂. The search can therefore miss places where O₂ takes an electron from the film or reacts with it. Any structure here was then relaxed on r²SCAN+rVV10's own forces, with a cutoff of 400 eV and VASP's standard PAW datasets for most non-metals. Those settings also gave the vibrations, and leave multiple bonds such as N₂'s about 1% too long. Energies are single points at those structures, with more accurate datasets and a cutoff of 600 eV, in r²SCAN+rVV10, rev-vdW-DF2, PBE0-D3(BJ) and r²SCAN. The last lacks long-range dispersion, and any of them may prefer another site or path than the first's. O₂ is held in its triplet. Energies have no zero-point or thermal term, unless they say so.", "cells": "The film is modelled by 6 periodic cells, with no surface, which were chosen from 12 for a low energy and a wide gap. First the learned potential PET-MAD-S 1.6 quenched them from the melt at a median of about 100 K/ps, with springs to keep hot anions from pairing. r²SCAN, in an earlier build of our DFT code, then aged each by keeping whichever of over 100 local disturbances lowered it, and r²SCAN+rVV10 relaxed it to zero stress. This case tried 5 of them, with their atoms relaxed again in VASP.", "check_against_measurements": "This case has no verdict of its own. r²SCAN+rVV10's medians, with zero-point energy, were compared with measurements by marks that were set beforehand. Plain, melt-quenched amorphous SiO₂ passes, against silica glass. For He, Ne, H₂, O₂, Ar and N₂ the barriers to diffusion are off by 0.11 eV (14%) on average, and the permeabilities, at 200 to 1,000 °C, by a factor of 5. With Kr too, the permeabilities' activation energies are off by 0.16 eV (19%). Ar's barriers are too high, and O₂'s and N₂'s too low. SiO₂ of ordinary density that was built by bond switching is too open: its permeabilities are about 30 times too high, and their activation energies just miss their mark of 25%. A looser set of four barriers to diffusion, whose real films may differ from these cells, is off by 44%, and misses its mark of 35%. He's in amorphous ZrSiO₄ is within 1%, and water's is too low by under 10% in SiO₂ and by about a quarter in porous SiCOH, but H₂'s in hydrogenated carbon is six times too high. Against membranes that probably have pores or defects, with no mark, the activation energies of He and H₂ in SiC:H are six to eight times too high, and in the most methylated SiCOH, He's is about 20% too high and CO₂'s a third of the measured one. So a deposited film may pass a gas far more easily than these cells do.", "known_errors": "These are of the barrier to permeation in r²SCAN+rVV10, with percentages of the values' mean size. A case's cells scatter by 0.42 eV (37%) on average, as a standard deviation, so a median of five is itself rough. In cells of 22 films, nearly all of light elements, eight k-points or single points in a second code (our DFT code) each moved it by under 0.01 eV (under 1%) on average. Relaxing at the final settings moved it by 0.02 eV (1%), mostly through one cell that fell by a fifth. In the learned potential, eight copies of the cell with one molecule lowered it by 0.04 eV (3%) on average, and by up to 0.12 eV, in the 20 that converged. A harder search from another seed gave the same value, to 0.03 eV, in 24 of 28 cells, a lower one in two, a higher one in one, and no path in one. ", "film_alone": {"atoms_in_a_cell": {"Al": 54, "N": 54}, "density_g_per_cm3": 3.12, "median_gap_at_Γ_eV": {"r²SCAN+rVV10": 2.69, "rev-vdW-DF2": 2.27, "PBE0-D3(BJ)": 4.21, "r²SCAN": 2.74}}, "definitions": "A cell's path is the lowest that was found on which the gas can go on without end, in any one direction, through the periodic film. A window is a narrow place between two voids, and a top is a maximum of the energy along a path. The barrier to permeation is the highest top's energy minus the free gas's, and is negative where the whole path lies below that. The barrier to diffusion is that top's energy minus the cell's lowest site's, for a gas that has come to equilibrium among the sites. The gas has to stay whole, with no new covalent bond, though it may bind to a metal's ion, and H₂O, NH₃, HF and H₂ to any cation. Nothing here includes pinholes, cracks, grain boundaries, pores wider than a cell or transport after a reaction, any of which can carry far more in a real film.", "cells_with_a_value": 0, "doubts": ["Some of these results are doubtful; see the notes after them."], "notes_on_the_results": {"doubts": ["The gas broke up or bonded to the film in r²SCAN+rVV10's runs at 10 of 10 sites and tops. Those runs are left out. Many starts force it into tight places, so that share isn't a likelihood. Such a reaction could hold it more tightly, or carry it through in another form. A path also has to go round any hop in which it reacts, which can make the barrier far higher.", "There is no value in cells 1, 2, 3, 4 and 5. The learned potential found no endless path on which the gas that it was shown stays whole, so DFT had none to try."]}, "run_times": ["r²SCAN+rVV10 relaxation and vibrations of the free gas, in VASP (2 atoms): 442 s on 16 vCPUs (AMD EPYC).", "single points in r²SCAN+rVV10, then rev-vdW-DF2, then r²SCAN, then PBE0-D3(BJ), in VASP, 6 runs (2 to 108 atoms): 340 to 1,229 s each on 16 vCPUs (AMD EPYC, Intel Xeon).", "r²SCAN+rVV10 relaxation of the film alone, in VASP, 5 runs (108 atoms): 91 to 207 s each on 16 vCPUs (AMD EPYC, Intel Xeon).", "the search for sites and paths with the learned potential PET-MAD-S 1.6, 5 runs (110 atoms): 1,064 to 1,419 s each on 16 vCPUs (AMD EPYC).", "r²SCAN+rVV10 relaxation of the gas at a site, in VASP, 10 runs (110 atoms): 437 to 1,335 s each on 16 vCPUs (AMD EPYC, Intel Xeon)."]}